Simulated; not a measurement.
{"formula": "Cs2(O2)Br", "space_group": "C2/m", "property": "orbital make-up of the electronic states", "method": {"name": "r²SCAN+rVV10, with Löwdin's projections of the states", "program": "our DFT code", "known_error": "In our tests on 61 crystals, our DFT code and VASP agreed within 0.05 eV on a centre and 1 point on a share nine times in ten, but another choice of orbitals often changes a share by 10 to 60% of itself, and typically moves a centre by 0.1 eV, or by 0.3 for an early metal's d and 0.7 for a metal's p."}, "notes": ["Our DFT code projects the states on free atoms' orbitals, made orthogonal by Löwdin's method, and our own script averages over energy, so counts and shares are approximate.", "A shell's centre is the mean energy of the middle 80% of its filled states, over all its element's atoms, and its marks are the means around their 10% and 90% points. Its count includes its share of the bonds, so a formally empty shell has one too.", "What a shell has below the lowest energy that is counted, as in the 2s bands of N, O and F, is left out, so its count can be short.", "Energies are from the valence-band top, and states are counted down to −12 eV, or −17 for Cs 5p. A shell may have gaps between its marks, so its centre is a mean and needn't be a level. Weight in a distant band can pull a mark far out, and the centre too.", "The shares of the highest filled and the lowest empty state are means over any states that are degenerate with them. Those within 0.3 eV can differ, since a flatter band nearby can outweigh that state.", "The rest of the states lies in shells that aren't named, such as most elements' outer s, or in no orbital, as between the atoms. Most metals' empty p shells aren't projected on, so their neighbours' counts and shares take in part of that weight.", "The empty d shell of Cs isn't projected on, so the other atoms' shares take in part of that weight.", "These states are calculated without spin–orbit coupling, which would split Br 4p and Cs 5p.", "The remaining notes are on the crystal's structure and ground state.", "Where the moments lie on non-metals, the gap in r²SCAN+rVV10 can be far narrower than a hybrid functional's.", "r²SCAN+rVV10 can choose the wrong magnetic order, or give one to a crystal that really has none."], "caution": "The crystal's structure or ground state is in some doubt; see the notes after the results.", "values": {"filled_shells": {"Cs 5p": {"electrons_per_atom": 6.0, "centre_eV": -8.08, "lower_mark_eV": -8.4, "upper_mark_eV": -7.2}, "Br 4p": {"electrons_per_atom": 5.8, "centre_eV": -2.03, "lower_mark_eV": -2.2, "upper_mark_eV": -1.8}, "O 2p": {"electrons_per_atom": 4.3, "centre_eV": -4.23, "lower_mark_eV": -7.3, "upper_mark_eV": -0.3}}, "shares_within_0.3_eV_of_the_valence_band_top_percent": {"O 2p": 95, "the rest": 4}, "shares_within_0.3_eV_of_the_conduction_band_bottom_percent": {"O 2p": 95, "the rest": 5}, "shares_of_the_highest_filled_state_percent": {"O 2p": 97, "the rest": 3}, "shares_of_the_lowest_empty_state_percent": {"O 2p": 95, "the rest": 5}}, "structure": {"cell": {"a": 7.748, "b": 5.202, "c": 8.14, "beta": 96.81}, "sites": [["Cs", "4i", 0.3309, 0, 0.7258], ["Br", "2a", 0, 0, 0], ["O", "4h", 0, 0.1277, 0.5]], "relaxed_in": "r²SCAN+rVV10", "starting_structure": "a calculated one from the Alexandria database"}, "ground_state": {"method": "r²SCAN+rVV10", "program": "our DFT code", "energy_above_hull_meV_per_atom": 36, "magnetic_order": "antiferromagnetic", "kind_of_order_is_decided_in_this_method": false}, "notes_on_the_results": {"notes": ["The highest energy at which Cs 5p holds most of the states is −7.82 eV, and the next band begins 1.10 eV above that.", "The remaining notes are on the crystal's structure and ground state.", "The magnetic order is undecided, since the lowest states are too close to rank with confidence.", "The gap depends on the order: in r²SCAN+rVV10 and on the same k-points, another state, with a net moment of 1.0 μB per formula unit, has a gap that is 0.23 eV narrower."]}, "run_times": {"this_property": ["Our DFT code, r²SCAN+rVV10 single point with density of states (10 atoms, 100 k-points, 968-point k-mesh for the density of states, spin-polarised): 1.8 min on 16 vCPUs (Intel Xeon)."]}}